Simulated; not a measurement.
{"material": "amorphous SiO₂/largely crystalline HfO₂ with an oxide layer of 50% Be and 50% Zr", "family": "dipole layers between amorphous silica and largely crystalline hafnia", "design": {"dopant": "Zr", "codopant": "Be", "share": 50}, "added_cations_1e14_per_cm2": {"Be": 3.63, "Zr": 3.63}, "method": "Learned potentials made this structure. NEP89 quenched the two films, and PET-MAD relaxed them, and then, with every mass set to 25 u, melted the middle of the stack at 5000 K, held it at 3200 K for 4.5 ps, cooled it to 1400 K in 9 ps and then to 100 K, and relaxed it. r²SCAN at 500 eV (PAW, Γ point, dipole correction) then relaxed it for up to 12 steps, towards 0.12 eV/Å. Atoms tagged 0 stayed where the potentials put them, and those tagged 2 moved as one body. The undoped stacks' and crystalline oxides' values were calculated beforehand in the DFT code, with the same PAW files. A threshold shift is the vacuum step of a blank, which is the same stack with a layer of HfO₂, less this stack's.", "check_against_measurements": "This method missed its check: for six elements, differences between mean shifts were 0.32 V off, where 0.25 was allowed and predicting no change gives 0.44. That supports a large change's direction, and not its size. The other quantities are unchecked. No measured shift was compared for Be. No measured shift was compared for Zr.", "limits": "There is no silicon channel, gate metal or fixed charge, and the layer was put at the interface by hand. The potentials have no explicit long-range electrostatics. PET-MAD's energies favour large dipoles more than r²SCAN's do, so it probably exaggerates differences between layers. The slab's free faces can set its gap. The melt's height is fixed by an assumed volume for each oxide, which the added thickness mostly repeats.", "note": "This is one small glass. Its step scatters from glass to glass by 0.6 to 1.2 V, depending on the layer, so only the mean of many is a prediction. A state's shares are as the DFT code divides it among the atoms, and another division would give other shares.", "zero_of_the_shifts": "The blank only adds HfO₂ to HfO₂, which should shift nothing, yet its vacuum step lies 0.26 ± 0.05 V from that of the stack with no layer, for an unknown cause. So the zero of these shifts is unsure by about that much, and those from the blank were mostly more negative than the measured ones.", "threshold_shift_of_all_cells_V": {"mean": 0.034, "standard_error": 0.067, "cells": 128, "mean_from_the_stack_with_no_layer": 0.299}, "r2SCAN": {"vacuum_step_hafnia_less_silica_eV": -2.495, "slab_gap_eV": 3.662, "highest_filled_state_shares": {"O": 0.94, "Si": 0.03, "Hf": 0.01, "Zr": 0.0, "Be": 0.02}, "lowest_empty_state_shares": {"O": 0.36, "Si": 0.0, "Hf": 0.38, "Zr": 0.24, "Be": 0.01}, "threshold_shift_V": 0.869, "largest_force_left_eV_per_angstrom": 0.108, "dopants": {"Be": {"effective_coordination_number": 3.16, "oxygen_bond_angstrom": 1.57, "share_of_its_oxygens_on_Si": 0.31, "share_of_its_oxygens_on_Hf": 0.69}, "Zr": {"effective_coordination_number": 5.08, "oxygen_bond_angstrom": 2.089, "share_of_its_oxygens_on_Si": 0.22, "share_of_its_oxygens_on_Hf": 0.78}}, "Si_O_Si_bridges": 43, "oxygens_on_one_Si": 10, "O_O_bonds": 0}, "structure_from_the_learned_potentials": {"cell_angstrom": [10.5, 10.5, 28.0], "elements": "O Si O O O O O O O O O O O Si Si Si O O Si Si O O O O Si Si O Si Si O Si O Si O O O O Si O Si Si O O O Si O O O O O Si O O O O O O O Si O Si O Si O O Si Si Si Si O O O O Hf O O O Hf O O O Hf O O Hf O O Hf Hf O O Hf O O O O Hf O O O O Hf Hf O Hf O Hf Hf O Hf O O O Hf O O Hf O O Hf O O O Hf Hf O Hf O O O O Hf Hf O O Hf O O O O O Hf O O O O Zr Zr O O Be Zr O Be O Be Be O O O O O Zr O", "tags": "10011000111011110011001000001110011011000111110101101001111000011100110012112122211122112221111112212122222121121222112122112111221221122111222111111111111111111111", "positions_angstrom": [[8.189, 8.591, 12.512], [8.002, 7.991, 5.933], [7.133, 3.147, 7.304], [8.033, 6.43, 9.217], [1.38, 6.038, 10.606], [8.863, 3.274, 5.396], [6.727, 7.056, 5.546], [1.797, 2.548, 8.383], [10.308, 7.246, 12.193], [5.521, 3.264, 11.5], [5.331, 5.357, 13.082], [3.029, 1.208, 6.469], [10.443, 9.833, 11.962], [5.303, 10.372, 11.972], [9.8, 3.262, 11.641], [2.37, 2.35, 14.698], [7.755, 9.486, 5.271], [6.931, 1.698, 5.047], [5.146, 4.866, 11.523], [6.976, 8.795, 13.523], [6.109, 5.636, 7.679], [7.339, 0.576, 7.407], [10.334, 3.388, 10.107], [2.779, 5.827, 8.285], [5.842, 5.8, 6.092], [6.678, 1.872, 8.174], [9.803, 2.257, 7.852], [6.895, 0.259, 5.849], [4.434, 8.846, 9.381], [1.81, 5.881, 13.327], [0.736, 5.932, 12.103], [10.271, 7.116, 8.064], [10.006, 3.238, 6.533], [4.481, 0.702, 13.146], [2.258, 0.615, 11.708], [5.298, 10.439, 5.851], [6.172, 5.526, 10.464], [6.853, 2.363, 11.226], [10.113, 4.796, 6.979], [2.876, 5.554, 6.685], [8.895, 7.682, 8.722], [7.134, 2.14, 9.656], [8.18, 3.084, 11.807], [4.68, 9.992, 10.525], [9.548, 8.549, 11.643], [10.461, 1.923, 12.276], [8.03, 8.326, 7.518], [3.741, 5.273, 10.813], [1.516, 6.285, 6.1], [5.651, 8.92, 12.606], [0.693, 0.672, 11.485], [4.183, 9.732, 8.017], [6.594, 0.855, 11.764], [0.881, 2.665, 5.884], [4.234, 6.1, 5.961], [9.223, 8.566, 10.036], [1.91, 0.811, 14.825], [3.242, 7.827, 9.851], [2.805, 6.238, 9.87], [3.01, 3.944, 6.491], [10.464, 6.344, 6.64], [6.355, 4.455, 5.277], [4.367, 0.51, 7.054], [10.257, 4.645, 12.324], [0.368, 0.856, 9.881], [6.431, 6.358, 9.113], [2.219, 2.569, 6.803], [7.271, 3.165, 5.691], [0.35, 2.248, 9.08], [5.703, 7.826, 9.167], [9.401, 7.14, 5.634], [5.075, 1.674, 7.957], [5.655, 7.384, 17.263], [9.143, 10.038, 22.525], [2.146, 1.814, 17.528], [4.117, 9.886, 18.449], [5.643, 8.575, 21.132], [9.114, 5.725, 18.819], [2.143, 0.798, 20.945], [2.144, 3.323, 21.133], [7.394, 0.832, 22.901], [3.523, 8.207, 16.967], [1.881, 6.821, 17.085], [7.378, 7.115, 19.304], [7.392, 7.456, 21.421], [3.891, 6.083, 22.893], [5.45, 4.566, 16.858], [8.48, 0.342, 15.727], [2.144, 10.04, 22.526], [3.894, 8.891, 22.953], [9.141, 0.792, 20.942], [5.818, 0.61, 18.82], [7.481, 1.859, 19.23], [9.333, 4.386, 17.027], [1.746, 9.172, 17.728], [7.339, 4.679, 18.649], [7.32, 3.562, 16.813], [3.893, 0.832, 22.896], [2.143, 8.573, 21.134], [9.224, 9.575, 17.336], [5.644, 6.049, 20.94], [3.881, 3.09, 17.612], [3.893, 2.208, 21.426], [9.143, 3.318, 21.137], [5.643, 4.792, 22.522], [7.39, 3.642, 22.952], [3.892, 7.459, 21.423], [0.476, 3.13, 17.531], [7.392, 8.89, 22.948], [2.162, 5.771, 18.816], [7.39, 9.781, 19.199], [0.394, 3.639, 22.952], [7.578, 5.107, 15.508], [5.644, 10.041, 22.525], [9.145, 8.57, 21.134], [0.39, 6.08, 22.902], [9.195, 0.592, 18.896], [3.763, 7.168, 19.051], [9.146, 6.042, 20.941], [2.323, 0.37, 18.875], [2.137, 6.047, 20.943], [3.894, 3.642, 22.951], [9.394, 1.694, 17.035], [5.406, 0.888, 15.312], [0.393, 7.453, 21.427], [3.984, 4.611, 19.039], [5.576, 5.86, 18.723], [0.38, 4.675, 18.971], [0.394, 8.889, 22.953], [7.392, 6.083, 22.893], [3.98, 1.85, 19.303], [2.143, 4.791, 22.525], [7.392, 2.205, 21.427], [0.39, 7.266, 19.278], [5.592, 1.963, 17.272], [0.394, 2.204, 21.426], [5.643, 3.325, 21.131], [10.444, 6.34, 15.351], [7.252, 2.057, 15.38], [0.21, 2.054, 19.259], [5.646, 0.799, 20.944], [9.143, 4.79, 22.525], [0.391, 0.83, 22.897], [4.103, 9.875, 15.721], [0.394, 10.032, 19.452], [1.277, 3.437, 15.308], [1.874, 5.571, 15.273], [5.72, 5.962, 14.943], [6.698, 10.26, 16.795], [8.888, 6.963, 17.17], [9.06, 5.704, 16.003], [0.198, 8.317, 16.036], [3.865, 2.424, 15.534], [2.63, 10.017, 15.048], [7.016, 10.242, 14.316], [0.762, 8.697, 18.86], [3.144, 1.434, 12.585], [6.773, 7.623, 14.622], [3.826, 6.485, 15.518], [2.011, 8.604, 15.267], [2.24, 4.372, 17.267], [2.762, 2.762, 13.213], [7.425, 8.418, 17.71], [9.713, 9.541, 14.875]]}, "structure_after_r2SCAN": {"cell_angstrom": [10.5, 10.5, 28.0], "elements": "O Si O O O O O O O O O O O Si Si Si O O Si Si O O O O Si Si O Si Si O Si O Si O O O O Si O Si Si O O O Si O O O O O Si O O O O O O O Si O Si O Si O O Si Si Si Si O O O O Hf O O O Hf O O O Hf O O Hf O O Hf Hf O O Hf O O O O Hf O O O O Hf Hf O Hf O Hf Hf O Hf O O O Hf O O Hf O O Hf O O O Hf Hf O Hf O O O O Hf Hf O O Hf O O O O O Hf O O O O Zr Zr O O Be Zr O Be O Be Be O O O O O Zr O", "tags": "10011000111011110011001000001110011011000111110101101001111000011100110012112122211122112221111112212122222121121222112122112111221221122111222111111111111111111111", "positions_angstrom": [[8.105, 8.608, 12.383], [8.002, 7.991, 5.933], [7.133, 3.147, 7.304], [8.028, 6.448, 9.249], [1.319, 6.057, 10.527], [8.863, 3.274, 5.396], [6.727, 7.056, 5.546], [1.797, 2.548, 8.383], [10.199, 7.212, 12.132], [5.504, 3.27, 11.49], [5.265, 5.399, 13.013], [3.029, 1.208, 6.469], [10.439, 9.798, 11.942], [5.271, 10.39, 11.888], [9.786, 3.242, 11.619], [2.241, 2.373, 14.477], [7.755, 9.486, 5.271], [6.931, 1.698, 5.047], [5.097, 4.865, 11.47], [6.907, 8.807, 13.403], [6.109, 5.636, 7.679], [7.339, 0.576, 7.407], [10.333, 3.372, 10.099], [2.779, 5.827, 8.285], [5.842, 5.8, 6.092], [6.678, 1.872, 8.174], [9.803, 2.257, 7.852], [6.895, 0.259, 5.849], [4.421, 8.839, 9.357], [1.807, 5.94, 13.174], [0.672, 5.934, 12.01], [10.271, 7.116, 8.064], [10.006, 3.238, 6.533], [4.438, 0.759, 13.031], [2.232, 0.586, 11.615], [5.298, 10.439, 5.851], [6.13, 5.523, 10.43], [6.842, 2.377, 11.206], [10.113, 4.796, 6.979], [2.876, 5.554, 6.685], [8.895, 7.682, 8.722], [7.144, 2.17, 9.646], [8.166, 3.077, 11.813], [4.648, 10.025, 10.457], [9.509, 8.552, 11.587], [10.432, 1.887, 12.244], [8.03, 8.326, 7.518], [3.682, 5.253, 10.786], [1.516, 6.285, 6.1], [5.559, 8.919, 12.521], [0.662, 0.64, 11.437], [4.183, 9.732, 8.017], [6.572, 0.855, 11.705], [0.881, 2.665, 5.884], [4.234, 6.1, 5.961], [9.223, 8.615, 9.989], [1.79, 0.835, 14.599], [3.235, 7.826, 9.851], [2.773, 6.246, 9.85], [3.01, 3.944, 6.491], [10.464, 6.344, 6.64], [6.355, 4.455, 5.277], [4.367, 0.51, 7.054], [10.252, 4.621, 12.303], [0.323, 0.836, 9.846], [6.428, 6.37, 9.099], [2.219, 2.569, 6.803], [7.271, 3.165, 5.691], [0.348, 2.239, 9.066], [5.701, 7.837, 9.163], [9.401, 7.14, 5.634], [5.075, 1.674, 7.957], [5.542, 7.37, 17.014], [9.015, 10.035, 22.272], [2.016, 1.829, 17.302], [4.001, 9.902, 18.211], [5.515, 8.571, 20.878], [8.986, 5.735, 18.567], [2.015, 0.794, 20.692], [2.016, 3.319, 20.88], [7.266, 0.828, 22.647], [3.381, 8.225, 16.724], [1.711, 6.845, 16.857], [7.259, 7.124, 19.048], [7.264, 7.452, 21.168], [3.763, 6.079, 22.639], [5.327, 4.59, 16.632], [8.371, 0.38, 15.496], [2.015, 10.036, 22.273], [3.766, 8.887, 22.699], [9.013, 0.788, 20.688], [5.702, 0.609, 18.565], [7.36, 1.86, 18.988], [9.215, 4.408, 16.803], [1.634, 9.192, 17.497], [7.211, 4.684, 18.419], [7.208, 3.574, 16.583], [3.765, 0.829, 22.643], [2.015, 8.569, 20.881], [9.101, 9.593, 17.088], [5.516, 6.045, 20.686], [3.751, 3.105, 17.387], [3.765, 2.204, 21.172], [9.015, 3.314, 20.883], [5.515, 4.788, 22.268], [7.262, 3.638, 22.698], [3.764, 7.455, 21.17], [0.346, 3.145, 17.302], [7.264, 8.886, 22.695], [2.028, 5.792, 18.573], [7.266, 9.772, 18.952], [0.266, 3.636, 22.698], [7.464, 5.131, 15.306], [5.516, 10.037, 22.272], [9.017, 8.566, 20.88], [0.262, 6.077, 22.648], [9.07, 0.588, 18.65], [3.637, 7.181, 18.802], [9.018, 6.038, 20.687], [2.196, 0.379, 18.63], [2.009, 6.043, 20.689], [3.766, 3.638, 22.698], [9.259, 1.732, 16.814], [5.279, 0.927, 15.094], [0.264, 7.449, 21.173], [3.858, 4.627, 18.81], [5.452, 5.861, 18.484], [0.257, 4.689, 18.744], [0.266, 8.885, 22.699], [7.264, 6.08, 22.639], [3.848, 1.852, 19.062], [2.015, 4.787, 22.271], [7.264, 2.201, 21.173], [0.267, 7.29, 19.034], [5.47, 2.002, 17.052], [0.265, 2.2, 21.172], [5.515, 3.321, 20.877], [10.317, 6.336, 15.111], [7.118, 2.09, 15.152], [0.087, 2.055, 19.021], [5.518, 0.795, 20.691], [9.015, 4.786, 22.272], [0.263, 0.826, 22.643], [3.968, 9.897, 15.506], [0.261, 10.033, 19.217], [1.141, 3.443, 15.095], [1.751, 5.572, 15.088], [5.619, 6.04, 14.844], [6.581, 10.308, 16.592], [8.77, 6.978, 16.925], [8.947, 5.714, 15.765], [0.057, 8.316, 15.778], [3.725, 2.45, 15.332], [2.506, 10.037, 14.816], [6.912, 10.276, 14.142], [0.629, 8.716, 18.6], [3.109, 1.478, 12.413], [6.747, 7.694, 14.565], [3.683, 6.517, 15.357], [1.868, 8.637, 15.033], [2.115, 4.389, 17.046], [2.683, 2.803, 13.011], [7.302, 8.429, 17.44], [9.566, 9.546, 14.64]]}, "run_times": ["melt and quench of 2 cells with the learned potential PET-MAD, 64 runs (164 atoms): 2,131 to 5,766 s each on 4 vCPUs (AMD EPYC, Intel Xeon).", "r²SCAN relaxation, 128 runs (164 atoms): 101 to 643 s each on 16 vCPUs (AMD EPYC, Intel Xeon).", "HSE06 single point, 4 runs (164 atoms): 531 to 794 s each on 16 vCPUs (AMD EPYC, Intel Xeon)."]}